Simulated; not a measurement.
{"formula": "RbAu5", "space_group": "P6/mmm", "property": "surface energy and work function", "of": {"face": "(0 0 0 1)", "termination": "half a plane of RbAu2, with 3 Au at 2.23 Å beneath it as cut"}, "method": {"name": "r²SCAN on a slab", "program": "dft", "known_error": "In our r²SCAN tests, work functions were 0.2 eV too low on average and up to 0.7 (37 faces of 16 crystals), and five elements' mean surface energies within 21% of measurement; compounds' are untested."}, "notes": ["The surface stress is rough: in our test on one face of a metal, it went from 0.8 to 1.9 N/m with the mesh and the thickness.", "The cut leaves half of one plane on each side, and a face that ends in a whole plane can have very different values.", "The cut breaks 30.4 Rb–Au (3.37 to 3.68 Å) and 23.7 Au–Au (2.80 to 3.37 Å) bonds per nm², for the two new faces together.", "The slab is bare and stoichiometric. A learned potential (PET-OMat) chose its cut and starting positions, from which r²SCAN relaxed it. A reconstruction may have been missed, and no other thickness was tried.", "The values leave out spin–orbit coupling."], "caution": "Some of these results are doubtful; see the notes after them.", "values": {"surface_energy_J_per_m2": 0.89, "work_function_eV": 3.53, "tensile_surface_stress_averaged_over_directions_N_per_m": 1.9, "outer_atoms_move_out_from_slab_middle_A": {"Rb": -0.02, "Au": -0.09}}, "structure": {"cell": {"a": 5.843, "c": 4.461}, "sites": [["Rb", "1a", 0, 0, 0], ["Au", "2c", "1/3", "2/3", 0], ["Au", "3g", 0.5, 0, 0.5]], "relaxed_in": "r²SCAN", "starting_structure": "a measured one from the Crystallography Open Database", "slab": {"atoms": 48, "thickness_A": 17.8, "surface_cell": {"a": 5.84, "b": 10.12, "gamma": 90.0}}}, "ground_state": {"method": "r²SCAN", "program": "dft", "energy_above_hull_meV_per_atom": 0, "magnetic_order": "none"}, "notes_on_the_results": {"notes": ["Relaxing moves Au atoms by up to 1.6 Å, so the values are of a face that has rearranged, and may no longer end as it was cut.", "Another cut of this face gives 0.85 J/m², as the mean of its two sides."]}, "run_times": {"this_property": ["The learned potential PET-OMat, first guess at the structure, which DFT may not use (6 atoms): 8 s on 4 vCPUs (AMD EPYC).", "The learned potential PET-OMat, screening and relaxations of candidate slabs, 3 runs (at most 112 atoms): from 40 s (1 face) to 3.4 min (12 faces) on 16 vCPUs (Intel Xeon), summing to 5.2 min.", "r²SCAN relaxation in a fixed cell, 6 runs (cell with vacuum): from 28 s (18 atoms, 63 k-points, 4 steps) to 3.7 min (48 atoms, 28 k-points, 4 steps) on 16 vCPUs (Intel Xeon), summing to 12 min.", "r²SCAN single point, 9 runs: from 22 s (12 atoms, 900 k-points) to 6.5 min (48 atoms, 60 k-points, cell with vacuum) on 16 vCPUs (Intel Xeon), summing to 26 min.", "r²SCAN single point, 2 runs (6 atoms): 2.2 min (1,690 k-points) and 2.4 min (1,728 k-points) on 4 vCPUs (Intel Xeon).", "Together these used 12 vCPU-hours.", "These runs were for 6 cuts of its faces together."]}}